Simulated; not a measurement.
{"material": "amorphous SiO₂/largely crystalline HfO₂ with an oxide layer of 75% Li and 25% Pb", "family": "dipole layers between amorphous silica and largely crystalline hafnia", "design": {"dopant": "Li", "codopant": "Pb", "share": 25}, "added_cations_1e14_per_cm2": {"Li": 5.44, "Pb": 1.81}, "method": "Learned potentials made this structure. NEP89 quenched the two films, and PET-MAD relaxed them, and then, with every mass set to 25 u, melted the middle of the stack at 5000 K, held it at 3200 K for 4.5 ps, cooled it to 1400 K in 9 ps and then to 100 K, and relaxed it. r²SCAN at 500 eV (PAW, Γ point, dipole correction) then relaxed it for up to 12 steps, towards 0.12 eV/Å. Atoms tagged 0 stayed where the potentials put them, and those tagged 2 moved as one body. The undoped stacks' and crystalline oxides' values were calculated beforehand in the DFT code, with the same PAW files. A threshold shift is the vacuum step of a blank, which is the same stack with a layer of HfO₂, less this stack's.", "check_against_measurements": "This method missed its check: for six elements, differences between mean shifts were 0.32 V off, where 0.25 was allowed and predicting no change gives 0.44. That supports a large change's direction, and not its size. The other quantities are unchecked. No measured shift was compared for Li. No measured shift was compared for Pb.", "limits": "There is no silicon channel, gate metal or fixed charge, and the layer was put at the interface by hand. The potentials have no explicit long-range electrostatics. PET-MAD's energies favour large dipoles more than r²SCAN's do, so it probably exaggerates differences between layers. The slab's free faces can set its gap. The melt's height is fixed by an assumed volume for each oxide, which the added thickness mostly repeats.", "note": "This is one small glass. Its step scatters from glass to glass by 0.6 to 1.2 V, depending on the layer, so only the mean of many is a prediction. A state's shares are as the DFT code divides it among the atoms, and another division would give other shares.", "zero_of_the_shifts": "The blank only adds HfO₂ to HfO₂, which should shift nothing, yet its vacuum step lies 0.26 ± 0.05 V from that of the stack with no layer, for an unknown cause. So the zero of these shifts is unsure by about that much, and those from the blank were mostly more negative than the measured ones.", "threshold_shift_of_all_cells_V": {"mean": -0.996, "standard_error": 0.079, "cells": 126, "mean_from_the_stack_with_no_layer": -0.726}, "r2SCAN": {"vacuum_step_hafnia_less_silica_eV": -1.504, "slab_gap_eV": 3.675, "highest_filled_state_shares": {"Si": 0.05, "O": 0.92, "Hf": 0.0, "Li": 0.02, "Pb": 0.01}, "lowest_empty_state_shares": {"Si": 0.02, "O": 0.35, "Hf": 0.0, "Li": 0.02, "Pb": 0.61}, "threshold_shift_V": 0.131, "largest_force_left_eV_per_angstrom": 0.061, "dopants": {"Li": {"effective_coordination_number": 3.08, "oxygen_bond_angstrom": 1.935, "share_of_its_oxygens_on_Si": 0.41, "share_of_its_oxygens_on_Hf": 0.82}, "Pb": {"effective_coordination_number": 3.35, "oxygen_bond_angstrom": 2.418, "share_of_its_oxygens_on_Si": 0.57, "share_of_its_oxygens_on_Hf": 0.57}}, "Si_O_Si_bridges": 43, "oxygens_on_one_Si": 10, "O_O_bonds": 0}, "structure_from_the_learned_potentials": {"cell_angstrom": [10.5, 10.5, 28.0], "elements": "Si Si Si O Si O Si O O O O Si Si Si Si O O Si O Si Si O O Si O Si O O Si O O Si O Si O Si Si O Si Si Si O O O O O O O O Si O O O O Si O O O O O O O O O O O O O O O O O O Hf Hf O O O O O O O O O Hf O O O O O O O O Hf O O O Hf O Hf O O Hf O Hf Hf Hf O O O Hf O O Hf Hf O O Hf O O Hf Hf O O O Hf Hf O O Hf Hf O Hf O O O O Hf Hf O O Hf O O Li O O Li Li Li Pb O O O Li Pb Li", "tags": "1011110001110111010111011010011010000100011100000101010010010000010101112111121121112221222121112212112211222222221122221121211112112121121212211111111111111", "positions_angstrom": [[3.156, 5.615, 11.269], [4.583, 10.281, 6.164], [6.083, 5.868, 12.668], [0.69, 1.657, 10.832], [0.159, 9.248, 11.69], [8.249, 4.053, 10.127], [7.96, 3.932, 8.55], [3.571, 0.845, 5.407], [2.392, 4.998, 7.669], [0.633, 5.998, 14.184], [6.011, 6.934, 9.706], [7.148, 7.727, 10.582], [2.43, 1.911, 5.923], [2.051, 0.886, 11.283], [3.268, 3.171, 12.889], [3.067, 0.781, 10.012], [4.439, 0.126, 7.767], [0.42, 6.343, 12.651], [9.932, 1.533, 7.423], [8.624, 4.217, 11.692], [9.648, 1.37, 11.24], [4.62, 5.845, 11.964], [4.771, 2.489, 8.945], [2.8, 9.007, 16.78], [2.889, 4.026, 11.523], [3.667, 1.329, 8.569], [3.176, 6.176, 9.752], [2.744, 3.464, 5.495], [8.448, 7.494, 6.721], [9.025, 8.524, 15.248], [0.318, 3.898, 16.501], [3.612, 7.319, 6.452], [1.889, 6.356, 11.963], [7.721, 10.218, 5.983], [0.664, 5.128, 5.803], [2.115, 6.365, 8.5], [6.062, 6.389, 8.19], [9.037, 2.655, 12.054], [2.249, 4.91, 6.044], [8.604, 1.15, 8.276], [9.87, 1.815, 5.819], [2.685, 1.667, 12.546], [10.479, 8.882, 10.122], [8.614, 7.028, 10.247], [9.361, 3.34, 5.482], [0.924, 1.578, 5.354], [7.606, 2.42, 8.092], [9.434, 7.773, 7.999], [8.337, 8.736, 5.681], [9.942, 7.508, 9.454], [4.711, 6.505, 7.33], [4.878, 2.98, 12.936], [7.852, 10.403, 7.596], [9.634, 10.479, 12.122], [9.651, 4.77, 6.225], [9.295, 4.494, 7.798], [0.675, 6.465, 9.267], [6.132, 10.405, 5.638], [3.072, 6.178, 5.395], [2.616, 3.827, 14.239], [4.128, 8.732, 5.865], [7.008, 7.414, 7.415], [8.808, 6.131, 5.891], [6.715, 4.896, 8.18], [2.352, 7.602, 7.461], [1.65, 9.895, 11.813], [8.712, 0.802, 5.24], [10.384, 7.89, 12.521], [2.51, 1.845, 7.551], [8.841, 1.071, 9.868], [6.888, 7.161, 12.128], [9.828, 5.249, 12.041], [8.692, 1.604, 22.687], [1.637, 5.073, 15.569], [8.801, 0.06, 18.683], [2.116, 4.649, 18.898], [2.285, 8.143, 18.103], [8.662, 3.354, 20.733], [7.159, 1.275, 18.862], [9.262, 0.02, 16.767], [1.007, 8.59, 22.76], [6.215, 0.018, 16.517], [5.979, 7.218, 16.763], [8.693, 3.264, 17.544], [4.816, 5.092, 21.217], [8.695, 8.596, 22.696], [8.659, 10.343, 20.741], [4.686, 5.245, 19.119], [5.936, 3.345, 20.92], [3.446, 1.596, 22.699], [8.665, 6.854, 20.731], [5.928, 6.066, 14.257], [0.692, 6.848, 20.931], [3.829, 3.317, 18.522], [10.117, 4.95, 19.108], [0.404, 6.513, 16.771], [3.448, 8.587, 22.687], [7.406, 6.845, 22.313], [3.222, 5.616, 16.689], [10.072, 5.1, 21.218], [2.264, 2.412, 17.708], [7.177, 4.602, 12.406], [7.4, 3.35, 22.313], [3.413, 6.826, 20.739], [6.697, 7.238, 18.606], [5.534, 10.382, 18.378], [10.072, 8.595, 21.23], [3.406, 10.349, 20.742], [3.407, 3.336, 20.733], [3.446, 5.083, 22.693], [10.072, 1.598, 21.225], [1.005, 1.598, 22.755], [1.002, 5.098, 22.751], [7.403, 10.347, 22.321], [7.821, 10.369, 15.349], [10.208, 1.559, 19.139], [0.684, 3.348, 20.934], [2.157, 10.343, 22.33], [6.256, 8.593, 22.745], [0.685, 10.345, 20.947], [7.152, 3.31, 18.737], [7.429, 7.166, 15.371], [6.251, 5.096, 22.742], [10.078, 8.94, 18.886], [8.692, 5.104, 22.684], [9.181, 5.368, 17.314], [10.29, 8.451, 16.883], [4.61, 1.585, 19.189], [5.588, 3.322, 17.49], [2.155, 6.839, 22.324], [3.035, 6.344, 18.597], [3.602, 10.278, 17.451], [4.815, 1.597, 21.223], [8.44, 7.281, 17.351], [6.253, 1.602, 22.746], [7.268, 9.183, 18.681], [4.942, 8.435, 19.099], [4.824, 8.591, 21.22], [0.552, 3.281, 18.463], [5.931, 10.346, 20.936], [7.441, 5.324, 18.638], [2.156, 3.344, 22.322], [5.938, 6.842, 20.922], [6.683, 8.955, 14.403], [9.22, 2.7, 15.788], [7.926, 1.716, 14.733], [1.364, 9.644, 16.294], [2.297, 9.942, 19.211], [2.217, 0.921, 16.642], [5.166, 9.236, 15.462], [5.778, 2.006, 10.834], [8.226, 5.303, 15.518], [7.024, 9.282, 10.753], [3.62, 8.281, 15.652], [4.502, 6.653, 15.649], [6.334, 3.39, 14.949], [6.753, 9.056, 12.579]]}, "structure_after_r2SCAN": {"cell_angstrom": [10.5, 10.5, 28.0], "elements": "Si Si Si O Si O Si O O O O Si Si Si Si O O Si O Si Si O O Si O Si O O Si O O Si O Si O Si Si O Si Si Si O O O O O O O O Si O O O O Si O O O O O O O O O O O O O O O O O O Hf Hf O O O O O O O O O Hf O O O O O O O O Hf O O O Hf O Hf O O Hf O Hf Hf Hf O O O Hf O O Hf Hf O O Hf O O Hf Hf O O O Hf Hf O O Hf Hf O Hf O O O O Hf Hf O O Hf O O Li O O Li Li Li Pb O O O Li Pb Li", "tags": "1011110001110111010111011010011010000100011100000101010010010000010101112111121121112221222121112212112211222222221122221121211112112121121212211111111111111", "positions_angstrom": [[3.162, 5.485, 11.232], [4.583, 10.281, 6.164], [6.09, 5.627, 12.643], [0.713, 1.505, 10.775], [0.204, 9.127, 11.705], [8.288, 3.988, 10.118], [7.96, 3.932, 8.55], [3.571, 0.845, 5.407], [2.392, 4.998, 7.669], [0.677, 5.792, 14.199], [6.001, 6.907, 9.708], [7.153, 7.611, 10.634], [2.43, 1.911, 5.923], [2.074, 0.753, 11.247], [3.304, 3.027, 12.779], [3.096, 0.708, 9.986], [4.439, 0.126, 7.767], [0.469, 6.206, 12.681], [9.932, 1.533, 7.423], [8.673, 4.095, 11.681], [9.681, 1.243, 11.224], [4.638, 5.652, 11.924], [4.771, 2.489, 8.945], [2.863, 8.516, 16.795], [2.873, 3.891, 11.43], [3.667, 1.329, 8.569], [3.168, 6.144, 9.753], [2.744, 3.464, 5.495], [8.448, 7.494, 6.721], [9.06, 8.065, 15.249], [0.409, 3.474, 16.464], [3.612, 7.319, 6.452], [1.928, 6.222, 11.981], [7.721, 10.218, 5.983], [0.664, 5.128, 5.803], [2.115, 6.365, 8.5], [6.062, 6.389, 8.19], [9.103, 2.542, 12.038], [2.249, 4.91, 6.044], [8.604, 1.15, 8.276], [9.87, 1.815, 5.819], [2.685, 1.53, 12.517], [10.474, 8.798, 10.14], [8.611, 6.937, 10.234], [9.361, 3.34, 5.482], [0.924, 1.578, 5.354], [7.606, 2.42, 8.092], [9.434, 7.773, 7.999], [8.337, 8.736, 5.681], [9.928, 7.447, 9.448], [4.711, 6.505, 7.33], [4.91, 2.824, 12.769], [7.852, 10.403, 7.596], [9.691, 10.368, 12.128], [9.651, 4.77, 6.225], [9.295, 4.494, 7.798], [0.666, 6.419, 9.244], [6.132, 10.405, 5.638], [3.072, 6.178, 5.395], [2.683, 3.658, 14.147], [4.128, 8.732, 5.865], [7.008, 7.414, 7.415], [8.808, 6.131, 5.891], [6.715, 4.896, 8.18], [2.352, 7.602, 7.461], [1.706, 9.756, 11.787], [8.712, 0.802, 5.24], [10.456, 7.766, 12.543], [2.51, 1.845, 7.551], [8.837, 0.993, 9.862], [6.89, 6.936, 12.134], [9.851, 5.148, 12.048], [8.793, 1.105, 22.684], [1.664, 4.749, 15.548], [8.881, -0.421, 18.689], [2.213, 4.147, 18.905], [2.378, 7.653, 18.121], [8.762, 2.856, 20.73], [7.251, 0.796, 18.9], [9.318, -0.452, 16.769], [1.108, 8.091, 22.758], [6.298, -0.439, 16.561], [6.029, 6.736, 16.79], [8.784, 2.779, 17.525], [4.917, 4.593, 21.214], [8.796, 8.097, 22.694], [8.76, 9.844, 20.738], [4.784, 4.749, 19.11], [6.037, 2.846, 20.918], [3.547, 1.098, 22.696], [8.766, 6.355, 20.729], [5.946, 5.737, 14.241], [0.792, 6.35, 20.929], [3.924, 2.827, 18.502], [10.206, 4.454, 19.092], [0.457, 6.071, 16.787], [3.548, 8.088, 22.684], [7.506, 6.346, 22.31], [3.27, 5.168, 16.691], [10.173, 4.601, 21.216], [2.356, 1.925, 17.687], [7.21, 4.398, 12.381], [7.501, 2.851, 22.31], [3.514, 6.327, 20.736], [6.778, 6.749, 18.618], [5.615, 9.888, 18.402], [10.173, 8.096, 21.227], [3.507, 9.85, 20.74], [3.508, 2.838, 20.73], [3.546, 4.584, 22.69], [10.173, 1.099, 21.222], [1.106, 1.099, 22.753], [1.103, 4.599, 22.748], [7.504, 9.848, 22.318], [7.871, 9.942, 15.354], [10.301, 1.077, 19.135], [0.785, 2.849, 20.932], [2.258, 9.844, 22.328], [6.357, 8.094, 22.742], [0.786, 9.846, 20.944], [7.246, 2.815, 18.723], [7.46, 6.736, 15.386], [6.352, 4.597, 22.74], [10.162, 8.465, 18.88], [8.793, 4.605, 22.681], [9.249, 4.897, 17.321], [10.329, 7.998, 16.874], [4.704, 1.104, 19.181], [5.69, 2.838, 17.463], [2.256, 6.341, 22.321], [3.125, 5.851, 18.612], [3.683, 9.783, 17.459], [4.916, 1.098, 21.22], [8.506, 6.808, 17.352], [6.354, 1.104, 22.743], [7.352, 8.695, 18.697], [5.02, 7.931, 19.107], [4.924, 8.092, 21.218], [0.646, 2.796, 18.426], [6.032, 9.848, 20.934], [7.533, 4.834, 18.637], [2.257, 2.845, 22.319], [6.038, 6.343, 20.92], [6.704, 8.539, 14.452], [9.342, 2.224, 15.776], [7.981, 1.303, 14.771], [1.431, 9.169, 16.317], [2.388, 9.421, 19.224], [2.306, 0.423, 16.647], [5.186, 8.823, 15.482], [5.844, 1.895, 10.773], [8.223, 4.828, 15.529], [7.022, 9.151, 10.897], [3.657, 7.808, 15.637], [4.557, 6.196, 15.647], [6.47, 3.069, 14.961], [6.572, 8.787, 12.656]]}, "run_times": ["melt and quench of 2 cells with the learned potential PET-MAD, 64 runs (157 atoms): 3,296 to 5,521 s each on 4 vCPUs (AMD EPYC, Intel Xeon).", "r²SCAN relaxation, 126 runs (157 atoms): 100 to 691 s each on 16 vCPUs (AMD EPYC, Intel Xeon).", "HSE06 single point, 4 runs (157 atoms): 333 to 671 s each on 16 vCPUs (AMD EPYC, Intel Xeon)."]}